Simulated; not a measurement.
{"formula": "BiAuS2", "space_group": "Cm", "property": "band gap under pressure", "method": {"name": "r²SCAN+rVV10, from cells of slightly less and more volume with the shape and atoms relaxed, at 0 K", "program": "dft", "known_error": "In our tests of r²SCAN on nine mostly stiff crystals without moments, the gap's dE/d ln V was on average 1.0 eV from the measured one and its dE/dP 7 meV per GPa, though a soft crystal's error per GPa can be many times that."}, "notes": ["The slopes leave out spin–orbit coupling, which can change them.", "The remaining notes are on the crystal's structure and ground state.", "Without spin–orbit coupling, the gap in r²SCAN+rVV10 of a compound of Pb, Bi or Po can be far wider than the real one, as it is in PbTe and Bi₂Te₃.", "With spin–orbit coupling a gap in r²SCAN+rVV10 is usually too narrow, so it needn't be nearer the real one than the gap without."], "caution": "The crystal's structure or ground state is in some doubt; see the notes after the results.", "values": {"gap_slope_with_pressure_meV_per_GPa": -97.0, "gap_slope_with_log_volume_eV": 2.5, "least_direct_gap_slope_with_log_volume_eV": 2.65, "hydrostatic_bulk_modulus_GPa": 25.7}, "structure": {"cell": {"a": 12.49, "b": 7.554, "c": 4.172, "beta": 98.77}, "sites": [["Bi", "2a", 0, 0, 0], ["Bi", "2a", 0.4176, 0, 0.0105], ["Au", "4b", 0.162, 0.2574, 0.3761], ["S", "2a", 0.1739, 0, 0.6976], ["S", "2a", 0.6329, 0, 0.0329], ["S", "4b", 0.3971, 0.2639, 0.596]], "relaxed_in": "r²SCAN+rVV10", "starting_structure": "a calculated one from the Alexandria database"}, "ground_state": {"method": "r²SCAN+rVV10", "program": "dft", "energy_above_hull_meV_per_atom": 69, "band_gap_eV": 1.2, "band_gap_with_spin_orbit_eV": 0.74, "magnetic_order": "none"}, "notes_on_the_results": {"notes": ["With 2% less and more volume (steps of 0.02 in ln V), and the shape and atoms relaxed, the pressure changes by +0.56 and −0.47 GPa, which is a bulk modulus of 25.7 GPa. Each 1% of volume changes a by 0.52%, b by 0.02% and c by 0.52%, and the angles too.", "The r²SCAN+rVV10 gap changes by −47 meV when squeezed and by +53 meV when stretched, so dE/d ln V is 2.50 eV and dE/dP is −97.0 meV per GPa.", "The least direct gap changes by −50 meV when squeezed and by +56 meV when stretched, so its dE/d ln V is 2.65 eV and its dE/dP is −103.0 meV per GPa.", "The remaining notes are on the crystal's structure and ground state.", "Another structure of this formula, one built by analogy with a form of AgBiS₂, in space group P3_221, lies 13 meV per atom below the crystal."]}, "run_times": {"this_property": ["r²SCAN+rVV10 relaxation in a fixed cell, 9 runs (8 atoms, 210 k-points): from 11 s (4 steps) to 39 s (6 steps) on 16 vCPUs, summing to 3.6 min.", "r²SCAN+rVV10 single point with band energies, 3 runs (8 atoms): from 21 s (48 k-points, bands at 37 k-points) to 26 s (45 k-points, bands at 53 k-points) on 4 vCPUs (Intel Xeon), summing to 68 s.", "Together these used 62 vCPU-minutes."]}}